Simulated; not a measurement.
{"reaction": "SbMe2(iBu) → SbMe2 + iBu", "what": "Loss of iBu from isobutyldimethylantimony as a radical, in the gas", "ligands": {"Me": "methyl", "iBu": "isobutyl"}, "about": "Each species is calculated as one uncharged molecule in vacuum, in its lowest form found, whatever its form in a real solid, liquid or vapour. Molecules are chosen to fill series, and some have never been made.", "series": ["Loss of iBu from MMe2(iBu) as a radical, in the gas", "Loss of X from SbMe2X as a radical, in the gas", "Loss of iBu from Sb(iBu)Z2 as a radical, in the gas"], "method": {"program": "The DFT code, in Gaussian basis sets, with all electrons and scalar relativity (X2C).", "structures": "Shapes, conformers and spins were searched with the learned potential OrbMol-v2. The lowest few of each spin were then relaxed in PBE0-D3(BJ), which also gave the harmonic vibrations. That used x2c-TZVPPall on C and H, and the energies' basis on other atoms.", "energies": "Single points on those structures, each with a search for lower electronic states, in x2c-TZVPPall (quadruple zeta from K on) with added diffuse functions, and with no counterpoise correction. Open shells are unrestricted, and so is a singlet where that lowers it. Each species has the spin that is lowest in ωB97M-V, which is the main method. ωB97M(2) is a double hybrid.", "CCSD(T)": "On restricted Hartree–Fock orbitals, in x2c-TZVPPall, plus MP2's change on going to x2c-QZVPPall with added diffuse functions. Hf to Hg instead have cc-pwCVTZ-PP and cc-pwCVQZ-PP, with core potentials. The valence is correlated, with any shells just under it, and the rest is frozen. It isn't extrapolated to a complete basis.", "thermal_terms": "An ideal gas at 1 bar, of rigid rotors with PBE0-D3(BJ)'s unscaled harmonic vibrations. The entropy of modes under about 100 cm⁻¹ is damped by Grimme's formula. Only one conformer counts, so entropies and free energies of floppy molecules are rough. All the methods share these terms, and the spin–orbit shift.", "charges_and_bond_orders": "Intrinsic charges and spin populations come from the DFT code's own form of intrinsic atomic orbitals, and bond orders are Wiberg–Mayer indices in similar orbitals.", "spin_orbit_coupling": "Its shift is that of self-consistent two-component PBE0, in a triple-zeta basis with spin–orbit core potentials on heavy atoms. A light degenerate radical has its first-order lowering instead, and a free F, Cl or Br atom has its hydride's shift plus that lowering (an atom's from the DFT code's built-in PBE atom)."}, "check_against_measurements": "On 36 measured main-group bond enthalpies (nearly all to H, halogens or alkyls, and none of them to Ga or In), ωB97M-V is off by a mean of 10 kJ/mol (3.1%), and passes the marks that were set beforehand. Its changes between like molecules are 18% off, and 40 of the 40 clear ones have the right sign. The other methods' mean errors are PBE0-D3(BJ) 4.7% on 39, r²SCAN-D4 5.4% on 39, ωB97M(2) 3.3%, CCSD(T) 3.3% on 38. Cases that the two ωB97M functionals were probably fitted to don't count for those.", "check_of_the_search": "Of 139 random reactions that were searched again, with 2.5 times the effort and other random starts, 0 of 263 species and 2 of 32 saddles came out over 4 kJ/mol lower. The largest fall in a barrier was 41 kJ/mol (13%). The reaction enthalpies moved by a mean of 0.1 kJ/mol (0.04%). That leaves out 1 whose repeat hadn't ended.", "products_less_reactants": {"enthalpy_at_298_K_kJ_per_mol": {"ωB97M-V": 238.1, "PBE0-D3(BJ)": 231.3, "r²SCAN-D4": 215.1, "ωB97M(2)": 246.7, "CCSD(T)": 242.5}, "agreement": "The 5 values agree on its sign. They span 32 kJ/mol, or 13% of ωB97M-V's.", "its_parts_kJ_per_mol": {"ωB97M-V electronic energy": 251.8, "spin–orbit shift": -0.8, "PBE0-D3(BJ) zero-point energy": -15.4, "heating to 298 K": 2.4}, "PBE0-D3(BJ)_entropy_at_298_K_J_per_mol_K": 189, "ωB97M-V_Gibbs_energy_at_1_bar_kJ_per_mol": {"298 K": 182, "500 K": 142, "700 K": 102}, "D3(BJ)_dispersion's_part_of_PBE0's_value_kJ_per_mol": 16.5}, "the_broken_bond_in_PBE0-D3(BJ)": {"ligand": "iBu", "distances_Å": {"Sb–C": 2.169}, "bond_order": 0.93, "relaxed_force_constant_N_per_m": 199, "ligand's_intrinsic_charge_e": -0.22, "ligand's_Bader_charge_e": -0.34, "electronic_energy_to_part_the_unrelaxed_fragments_kJ_per_mol": 276, "their_relaxation_afterwards_kJ_per_mol": {"the rest": 0, "the ligand": -31}}, "ceilings_on_the_rate": {"method": "A rough ceiling, as no path was searched: the equilibrium constant, times the rate at which the two products would rejoin if every collision of hard spheres 5 Å across did so, and at most kT/h. A barrier to rejoining, a change of spin or the need to line up makes the real rate lower, perhaps by powers of ten. It's the forward rate alone, in the high-pressure limit, so a small molecule at a reactor's pressure can be far slower, and a surface far faster. The rates aren't checked against measurements, and an error of 10 kJ/mol changes one 8-fold at 300 °C. The methods share their entropies, whose error can be tenfold too, and isn't in the spread.", "200 °C": {"log10_of_the_rate_per_s": {"ωB97M-V": -6.5, "PBE0-D3(BJ)": -5.7, "r²SCAN-D4": -3.9, "ωB97M(2)": -7.4, "CCSD(T)": -6.9}, "spread_across_methods_in_powers_of_ten": 3.5, "in_ωB97M-V": {"set_by": "the products' parting", "ΔH_kJ_per_mol": 237, "log10_of_the_prefactor_of_exp(−ΔH/RT)_per_s": 19.8}}, "300 °C": {"log10_of_the_rate_per_s": {"ωB97M-V": -1.8, "PBE0-D3(BJ)": -1.2, "r²SCAN-D4": 0.2, "ωB97M(2)": -2.6, "CCSD(T)": -2.2}, "spread_across_methods_in_powers_of_ten": 2.9, "in_ωB97M-V": {"set_by": "the products' parting", "ΔH_kJ_per_mol": 237, "log10_of_the_prefactor_of_exp(−ΔH/RT)_per_s": 19.7}}, "400 °C": {"log10_of_the_rate_per_s": {"ωB97M-V": 1.4, "PBE0-D3(BJ)": 1.9, "r²SCAN-D4": 3.2, "ωB97M(2)": 0.7, "CCSD(T)": 1.0}, "spread_across_methods_in_powers_of_ten": 2.5, "in_ωB97M-V": {"set_by": "the products' parting", "ΔH_kJ_per_mol": 236, "log10_of_the_prefactor_of_exp(−ΔH/RT)_per_s": 19.7}}}, "species": [{"species": "SbMe2(iBu)", "name": "isobutyldimethylantimony", "formula": "C6H15Sb", "spin": "singlet", "starts_relaxed": {"by the learned potential": 32, "by DFT, until clearly higher": 3}, "in_PBE0-D3(BJ)": {"bonds_to_the_centre": [{"ligand": "Me", "count": 2, "distances_Å": {"Sb–C": 2.157}, "bond_order": 0.95, "relaxed_force_constant_N_per_m": 208, "ligand's_intrinsic_charge_e": -0.25}, {"ligand": "iBu", "count": 1, "distances_Å": {"Sb–C": 2.169}, "bond_order": 0.93, "relaxed_force_constant_N_per_m": 199, "ligand's_intrinsic_charge_e": -0.22}], "angles_degrees": {"C–Sb–C": [93, 94, 96]}, "centre's_charge_e": {"intrinsic": 0.71, "Bader": 1.06}, "dipole_moment_D": 0.68, "highest_filled_level_eV": -6.32, "orbital_gap_eV": 6.14, "zero_point_energy_kJ_per_mol": 509.3, "entropy_at_298_K_J_per_mol_K": 446, "strongest_harmonic_infrared_bands_[cm⁻¹,km/mol]": [[526, 35], [3035, 75], [3056, 31], [3107, 34], [3116, 86]], "atoms_Å": "Sb 0.000 0.000 0.000; C -0.532 1.981 0.667; H 0.251 2.363 1.323; H -0.636 2.642 -0.194; H -1.471 1.954 1.219; C 1.640 0.692 -1.218; H 1.301 1.495 -1.872; H 2.442 1.062 -0.579; H 2.024 -0.130 -1.821; C -3.480 -0.044 -0.268; C -2.719 -0.742 -1.385; C -3.567 -0.806 -2.650; C -1.384 -0.067 -1.669; H -4.451 -0.512 -0.098; H -2.930 -0.075 0.676; H -3.653 1.007 -0.518; H -2.519 -1.771 -1.063; H -3.801 0.201 -3.006; H -4.512 -1.324 -2.470; H -3.043 -1.329 -3.453; H -0.855 -0.589 -2.471; H -1.537 0.965 -2.001"}}, {"species": "SbMe2", "name": "dimethylantimony", "formula": "C2H6Sb", "spin": "doublet", "⟨S²⟩_in_ωB97M-V": 0.754, "starts_relaxed": {"by the learned potential": 16, "by DFT, until clearly higher": 1}, "in_PBE0-D3(BJ)": {"bonds_to_the_centre": [{"ligand": "Me", "count": 2, "distances_Å": {"Sb–C": 2.16}, "bond_order": 0.97, "relaxed_force_constant_N_per_m": 205, "ligand's_intrinsic_charge_e": -0.23}], "angles_degrees": {"C–Sb–C": [93]}, "centre's_charge_e": {"intrinsic": 0.46, "Bader": 0.7}, "centre's_intrinsic_spin_population": 1.01, "dipole_moment_D": 0.82, "highest_filled_level_eV": -5.53, "orbital_gap_eV": 3.17, "zero_point_energy_kJ_per_mol": 187.7, "entropy_at_298_K_J_per_mol_K": 322, "strongest_harmonic_infrared_bands_[cm⁻¹,km/mol]": [[522, 40], [838, 24], [1455, 16], [3054, 23], [3163, 12]], "atoms_Å": "Sb 0.000 0.000 0.000; C 1.793 -0.312 -1.163; H 2.605 0.291 -0.754; H 2.077 -1.364 -1.120; H 1.621 -0.027 -2.200; C 0.912 -0.697 1.830; H 0.193 -0.646 2.646; H 1.244 -1.728 1.705; H 1.774 -0.073 2.070"}}, {"species": "iBu", "name": "isobutyl radical", "formula": "C4H9", "smiles": "[CH2]C(C)C", "spin": "doublet", "⟨S²⟩_in_ωB97M-V": 0.753}], "run_times": ["search over shapes, conformers and spins, with the learned potential OrbMol-v2, 3 runs (9 to 22 atoms): 25 to 135 s each on 4 vCPUs (AMD EPYC).", "PBE0-D3(BJ) relaxations and vibrations, in the DFT code (22 atoms): 287 s on 8 vCPUs (AMD EPYC).", "single points in four functionals, with PBE0's charges and bond orders, in the DFT code (22 atoms): 160 s on 8 vCPUs (AMD EPYC).", "PBE0-D3(BJ) relaxations and vibrations, in the DFT code, 2 runs (9 to 13 atoms): 43 to 82 s each on 4 vCPUs (AMD EPYC).", "single points in four functionals, with PBE0's charges and bond orders, in the DFT code, 2 runs (9 to 13 atoms): 35 to 71 s each on 4 vCPUs (AMD EPYC).", "PBE0 single points without and with spin–orbit coupling, in the DFT code (22 atoms): 13 s on 8 vCPUs (AMD EPYC).", "CCSD(T) in a triple-zeta basis, and MP2 in a quadruple-zeta one, in the DFT code (22 atoms): 333 s on 32 vCPUs (AMD EPYC).", "PBE0 single points without and with spin–orbit coupling, in the DFT code, 2 runs (9 to 13 atoms): 20 to 27 s each on 4 vCPUs (AMD EPYC).", "CCSD(T) in a triple-zeta basis, and MP2 in a quadruple-zeta one, in the DFT code, 2 runs (9 to 13 atoms): 71 to 80 s each on 8 vCPUs (AMD EPYC, Intel Xeon).", "PBE0-D3(BJ) single points of the two unrelaxed fragments, in the DFT code (9 atoms): 7 s on 8 vCPUs (AMD EPYC)."]}